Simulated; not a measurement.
{"formula": "Y2Ni4Ge3Si", "space_group": "P-4m2", "property": "Bader charges", "method": {"name": "r²SCAN, with Bader's analysis of the density", "program": "our DFT code", "known_error": "In our tests on over 100 crystals, our DFT code's and VASP's mean charges of an element differed by 0.01 e in the median, and by about 0.3 e at most, in perchlorates, where our DFT code's match a calculation with all the electrons."}, "notes": ["Sites are numbered by element in the order of the structure's list, and are given only where an element's atoms differ by 0.05 e or more.", "A Bader charge is not an oxidation state: in a salt it's usually smaller, and in an alloy it also counts how the atoms share the space.", "Our own script averages the atoms' charges, and gives any maximum of the density on a bond between two like atoms of a non-metal or metalloid to those atoms.", "Electrons between the atoms, as in an electride, count as an atom's unless the density has a maximum there."], "structure": {"cell": {"a": 4.009, "c": 9.614}, "sites": [["Y", "2g", 0, 0.5, 0.2516], ["Ni", "1a", 0, 0, 0], ["Ni", "1b", 0.5, 0.5, 0], ["Ni", "2g", 0, 0.5, 0.6225], ["Ge", "1c", 0.5, 0.5, 0.5], ["Ge", "2g", 0, 0.5, 0.8677], ["Si", "1d", 0, 0, 0.5]], "relaxed_in": "r²SCAN", "starting_structure": "a calculated one from the Alexandria database"}, "values": {"mean_charges_e": {"Y": 1.74, "Ni": -0.58, "Ge": -0.4, "Si": 0.03}, "charges_of_unlike_sites_e": {"Ni1": -0.36, "Ni2": -0.36, "Ni3": -0.79, "Ge1": -0.18, "Ge2": -0.51}, "mean_basin_volumes_Å3": {"Y": 14.7, "Ni": 14.5, "Ge": 17.4, "Si": 15.1}}, "ground_state": {"method": "r²SCAN", "program": "our DFT code", "energy_above_hull_meV_per_atom": 7, "magnetic_order": "none"}, "run_times": {"this_property": ["Our DFT code, r²SCAN single point with Bader charges (10 atoms, 576 k-points): 32 s on 4 vCPUs (AMD EPYC)."]}}